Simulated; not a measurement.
{"formula": "Rb3NaPd2As2", "space_group": "Pm", "property": "relaxed structure and formation energy", "method": {"name": "r²SCAN+rVV10", "program": "dft"}, "notes": ["The hull is built from a list of measured and predicted phases of these elements, in the same method. Most of those were relaxed by a learned potential and then loosely by DFT, which in a few left the potential's cell as it was.", "In our tests the cohesive energies of 22 transition metals missed by 0.4 eV per atom on average, and a compound carries its elements' errors in proportion.", "The states at the Fermi level are averaged over about 0.1 eV.", "A label such as Rb1 counts that element's sites, in the structure's order.", "Our list of phases has no other structure of this formula, so none was compared."], "caution": "Some of these results are doubtful; see the notes after them.", "values": {"formation_energy_eV_per_atom": -0.425, "energy_above_hull_meV_per_atom": 52, "cohesive_energy_eV_per_atom": 2.76, "band_gap_eV": 0.0, "states_at_fermi_level_per_eV_per_atom": 0.48, "unenhanced_sommerfeld_coefficient_mJ_per_K2_per_mol_of_atoms": 1.13, "density_g_per_cm3": 4.61, "volume_Å3_per_atom": 28.89, "magnetic_order": "ferromagnetic", "kind_of_order_is_decided_in_this_method": false, "net_moment_μB_per_formula_unit": 0.44, "dimensions_of_bonding": 3, "is_polar": true, "nearest_neighbours_Å": {"Pd–As": 2.4, "Na–Pd": 3.03, "Rb–As": 3.31, "Rb–Na": 3.41}, "neighbours": {"Rb1": "4 As (1 at 3.53, 1 at 3.56 and 2 at 3.87 Å), 3 Rb (1 at 3.54 and 2 at 3.65 Å) and 4 Pd (2 at 3.63 and 2 at 3.74 Å)", "Rb2": "4 As (2 at 3.31, 1 at 3.41 and 1 at 3.45 Å), 3 Rb (1 at 3.54 and 2 at 3.76 Å), 2 Na at 3.61 Å and 4 Pd (2 at 3.75 and 2 at 3.83 Å)", "Rb3": "2 Na at 3.41 and 3.77 Å, 4 Pd (2 at 3.50 and 2 at 3.58 Å), 4 As (2 at 3.55, 1 at 3.75 and 1 at 3.84 Å) and 4 Rb (2 at 3.65 and 2 at 3.76 Å) [1 more As at 4.55 Å]", "Na": "2 Pd at 3.03 Å, 3 As (1 at 3.15 and 2 at 3.21 Å) and 4 Rb (1 at 3.41, 2 at 3.61 and 1 at 3.77 Å)", "Pd": "2 As at 2.40 and 2.42 Å (162° apart), 2 Pd at 2.85 and 2.90 Å, 1 Na at 3.03 Å and 3 Rb (1 at 3.50, 1 at 3.58 and 1 at 3.63 Å)", "As1": "2 Pd at 2.42 Å (72° apart), 2 Na at 3.21 Å and 6 Rb at 3.41 to 3.56 Å", "As2": "2 Pd at 2.40 Å (74° apart), 1 Na at 3.15 Å and 6 Rb (2 at 3.31 and 4 at 3.75 to 3.87 Å)"}, "lowest_mixture_of_other_formulas": [{"formula": "Rb2PdAs", "space_group": "Cmcm", "share_of_atoms": 0.45, "formation_energy_eV_per_atom": -0.449, "structure_is_from": "Alexandria"}, {"formula": "Na2Pd3As", "space_group": "R-3m", "share_of_atoms": 0.225, "formation_energy_eV_per_atom": -0.458, "structure_is_from": "OQMD"}, {"formula": "Rb2NaAs", "space_group": "P6_3/mmc", "share_of_atoms": 0.2, "formation_energy_eV_per_atom": -0.477, "structure_is_by_analogy": true}, {"formula": "Rb2PdAs2", "space_group": "Cmcm", "share_of_atoms": 0.125, "formation_energy_eV_per_atom": -0.61, "structure_is_from": "the Materials Project"}], "energy_above_that_mixture_meV_per_atom": 52}, "structure": {"cell": {"a": 6.22, "b": 5.749, "c": 6.69, "beta": 104.92}, "sites": [["Rb", "1a", 0, 0, 0], ["Rb", "1a", 0.37, 0, 0.6777], ["Rb", "1b", 0.092, 0.5, 0.3476], ["Na", "1b", 0.7018, 0.5, 0.6236], ["Pd", "2c", 0.5481, 0.2477, 0.213], ["As", "1a", 0.8049, 0, 0.455], ["As", "1b", 0.3896, 0.5, 0.9263]], "relaxed_in": "r²SCAN+rVV10", "before_relaxation": {"source": "a calculated one from the Open Quantum Materials Database", "space_group": "Pm", "cell": {"a": 6.397, "b": 5.896, "c": 6.599, "beta": 106.36}, "sites": [["Rb", "1a", 0, 0, 0], ["Rb", "1a", 0.3665, 0, 0.6744], ["Rb", "1b", 0.0642, 0.5, 0.3545], ["Na", "1b", 0.6857, 0.5, 0.6443], ["Pd", "2c", 0.5267, 0.2532, 0.2196], ["As", "1a", 0.7933, 0, 0.444], ["As", "1b", 0.3473, 0.5, 0.9268]]}}, "notes_on_the_results": {"notes": ["DFT reaches this structure both by itself and after a learned potential has taken the relaxation's first steps. No distortion of lower symmetry was looked for, except any that an order of spins or orbitals brings, so the crystal may be unstable against one.", "Through its 3 As, Na shares corners with 2 Na (Na–As–Na 127°). That count leaves out Rb and Pd.", "The formation energy is relative to bcc Rb, bcc Na, fcc Pd (ferromagnetic in r²SCAN+rVV10, unlike the real metal; the moments lower that metal by about 10 meV per Pd atom) and grey As.", "The magnetic order is undecided, since the lowest states are too close to rank with confidence. DFT often gives a metal weak moments that the real one lacks, so this one's may not be real."], "on_the_method": {"known_error": "On compounds with a large volume per atom in our tests, it missed measured formation enthalpies by 0.06 eV per atom and volumes by 1.7% on average. Its competing phases and elements may have used any of our builds. Put on one zero, their energies agreed within 0.13 meV per atom in nine of ten, but about one magnetic run in fifty ended in another state."}}, "run_times": {"relaxation_and_ground_state": ["The learned potential PET-MAD, first guess at the structure, which DFT may not use (8 atoms): 12 s on 4 vCPUs (Intel Xeon).", "r²SCAN+rVV10 single point, 3 runs (8 atoms): from 25 s (150 k-points, light settings) to 30 s (36 k-points, spin-polarised) on 4 vCPUs (Intel Xeon), summing to 83 s.", "r²SCAN+rVV10 single point, 12 runs: from 16 s (8 atoms, 150 k-points, spin-polarised, light settings) to 48 s (8 atoms, 420 k-points, spin-polarised) on 16 vCPUs (Intel Xeon), summing to 5.3 min.", "r²SCAN+rVV10 relaxation, 3 runs (8 atoms): from 17 s (72 k-points, 7 steps) to 98 s (168 k-points, spin-polarised, 8 steps) on 16 vCPUs (Intel Xeon), summing to 3.1 min.", "r²SCAN+rVV10 single point with band energies (8 atoms, 420 k-points, bands at 300 k-points, spin-polarised): 93 s on 16 vCPUs (Intel Xeon).", "Together these used 2.8 vCPU-hours."]}}